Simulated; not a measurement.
{"formula": "NaZn(BH4)3", "space_group": "P2_1/c", "property": "relaxed structure and formation energy", "method": {"name": "r²SCAN", "program": "dft", "known_error": "On compounds other than oxides and halides in our tests, it missed measured formation enthalpies by 0.06 eV per atom and volumes by 1.6% on average. Its competing phases and elements may have used any of our builds. Put on one zero, their energies agreed within 0.13 meV per atom in nine of ten, but about one magnetic run in fifty ended in another state."}, "notes": ["DFT took every step of the relaxation. No distortion of lower symmetry was looked for, except any that an order of spins or orbitals brings, so the crystal may be unstable against one.", "The hull is built from a list of measured and predicted phases of these elements, in the same method. Most of those were relaxed by a learned potential and then loosely by DFT, which in a few left the potential's cell as it was.", "The formation energy leaves out zero-point energy, which matters with so much hydrogen.", "A label such as B1 counts that element's sites, in the structure's order.", "The formation energy is relative to bcc Na, hcp Zn, α-rhombohedral B and H₂ molecules.", "The gap in r²SCAN is typically 20 to 30% too narrow, by our tests."], "caution": "Some of these results are doubtful; see the notes after them.", "structure": {"cell": {"a": 9.332, "b": 4.395, "c": 16.12, "beta": 101.73}, "sites": [["Na", "4e", 0.202, 0.1287, 0.3474], ["Zn", "4e", 0.2673, 0.744, 0.5974], ["B", "4e", 0.1536, -0.2956, 0.2045], ["B", "4e", 0.1755, 0.6239, 0.4638], ["B", "4e", 0.499, 0.8559, 0.6253], ["H", "4e", -0.0374, 0.2877, 0.2823], ["H", "4e", 0.2125, 0.5547, 0.6868], ["H", "4e", 0.0588, -0.0238, 0.9295], ["H", "4e", 0.2346, 0.5907, 0.2643], ["H", "4e", 0.13, -0.0221, 0.6446], ["H", "4e", 0.1517, 0.8787, 0.4916], ["H", "4e", 0.2673, 0.6456, 0.4211], ["H", "4e", 0.2241, 0.0622, 0.0216], ["H", "4e", 0.3989, 0.4509, 0.1038], ["H", "4e", 0.4359, 0.0641, 0.306], ["H", "4e", 0.4366, 0.1522, 0.4322], ["H", "4e", 0.4536, -0.0935, 0.1341]], "relaxed_in": "r²SCAN", "before_relaxation": {"source": "a calculated one from the Materials Project", "space_group": "P2_1/c", "cell": {"a": 8.668, "b": 4.478, "c": 18.834, "beta": 96.97}, "sites": [["Na", "4e", 0.1855, 0.155, 0.3621], ["Zn", "4e", 0.2746, 0.5437, 0.6064], ["B", "4e", 0.0947, 0.1155, 0.1771], ["B", "4e", 0.2222, 0.5344, 0.4881], ["B", "4e", 0.4981, 0.7428, 0.6487], ["H", "4e", 0.0432, 0.6689, 0.3384], ["H", "4e", 0.1139, 0.6571, 0.6689], ["H", "4e", 0.1151, 0.1215, 0.9628], ["H", "4e", 0.1461, 0.1864, 0.2371], ["H", "4e", 0.1624, 0.2253, 0.6353], ["H", "4e", 0.1634, 0.7219, 0.5266], ["H", "4e", 0.2893, 0.6774, 0.4466], ["H", "4e", 0.3221, 0.1328, 0.0209], ["H", "4e", 0.3746, 0.6134, 0.1495], ["H", "4e", 0.4311, 0.218, 0.2929], ["H", "4e", 0.442, 0.1721, 0.4027], ["H", "4e", 0.4784, 0.0354, 0.1442]]}}, "values": {"formation_energy_eV_per_atom": -0.177, "energy_above_hull_meV_per_atom": 15, "cohesive_energy_eV_per_atom": 3.07, "band_gap_eV": 6.23, "gap_is_direct": false, "least_direct_gap_eV": 6.47, "density_g_per_cm3": 1.36, "volume_Å3_per_atom": 9.52, "magnetic_order": "none", "dimensions_of_bonding": 3, "is_polar": false, "nearest_neighbours_Å": {"B–H": 1.2, "Zn–H": 1.81, "Na–H": 2.34}, "neighbours": {"Na": "11 H at 2.34 to 2.77 Å", "Zn": "6 H at 1.81 to 1.92 Å [distorted ZnH₆ trigonal prism]", "B1, B2 and B3": "4 H at 1.20 to 1.26 Å", "H1": "1 B at 1.20 Å and 2 Na at 2.37 and 2.77 Å", "H2 and H6": "1 B at 1.24 to 1.25 Å, 1 Zn at 1.83 to 1.92 Å and 1 Na at 2.70 to 2.73 Å", "H3 and H10": "1 B at 1.20 Å and 1 Na at 2.43 to 2.70 Å", "H4 and H7": "1 B at 1.21 Å and 2 Na at 2.45 to 2.77 Å", "H5, H8, H9 and H12": "1 B at 1.24 to 1.26 Å and 1 Zn at 1.81 to 1.92 Å", "H11": "1 B at 1.20 Å and 1 Na at 2.34 Å"}, "shortest_distances_of_other_pairs_Å": {"Na–B": 2.74}, "lowest_mixture_of_other_formulas": [{"formula": "H2", "share_of_atoms": 0.423}, {"formula": "Na2B12H12", "space_group": "P2_1/c", "share_of_atoms": 0.306, "formation_energy_eV_per_atom": -0.361, "structure_is_from": "the Materials Project"}, {"formula": "NaBH4", "space_group": "P4_2/nmc", "share_of_atoms": 0.212, "formation_energy_eV_per_atom": -0.383, "structure_is_from": "the Materials Project"}, {"formula": "Zn", "share_of_atoms": 0.059}], "energy_above_that_mixture_meV_per_atom": 15}, "notes_on_the_results": {"notes": ["The crystal's relaxation moved far from the starting structure.", "Through its 11 H, Na shares a face with 1 B, edges with 2 Na and 3 B, and corners with 2 Na, 2 Zn and 2 B. Through its 6 H, Zn shares edges with 3 B, and corners with 2 Na. Through its 4 H, B1 shares a face with 1 Na, an edge with 1 Zn, and corners with 2 Na. Through its 4 H, B2 shares edges with 2 Na and 1 Zn. Through its 4 H, B3 shares edges with 1 Na and 1 Zn.", "Started from a learned potential's guess instead, DFT ends with 68 of the 68 atoms over 0.15 Å from the places that are given, by up to 2.47 Å for H, in a cell that is strained by up to 38%. That is 38 meV higher for all 68 atoms together, though on another k-mesh.", "Another structure of this formula, one from the Materials Project in space group P2_1/c too, lies 3 meV per atom below the crystal, which counts as a tie, and has nearly the same volume.", "No moments survive from a start with parallel spins.", "The band gap is indirect, from a point near k = (0.04, 0.1, 0.04) to a point near k = (0, 0.45, 0). The least direct gap lies at a point near k = (0, 0.4, 0). Here k is in the reciprocal axes of the conventional cell."]}, "run_times": {"relaxation_and_ground_state": ["The learned potential PET-MAD, first guess at the structure, which DFT may not use (68 atoms): 59 s on 4 vCPUs (AMD EPYC).", "r²SCAN single point, 3 runs (68 atoms): from 11 s (12 k-points, spin-polarised) to 14 s (70 k-points) on 16 vCPUs (AMD EPYC), summing to 39 s.", "r²SCAN relaxation, 6 runs (68 atoms): from 8 s (15 k-points, 2 steps) to 37 s (12 k-points, 17 steps) on 16 vCPUs (AMD EPYC), summing to 2.0 min.", "r²SCAN single point with band energies, 2 runs (68 atoms, 16 k-points): 15 s (bands at 37 k-points) and 17 s (bands at 41 k-points) on 16 vCPUs (AMD EPYC).", "Together these used 55 vCPU-minutes."]}}